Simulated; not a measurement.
{"formula": "SmAg2Si2", "space_group": "I4/mmm", "property": "plasma frequency and Fermi velocity", "method": {"name": "r²SCAN", "program": "Our DFT code and BoltzTraP2 26.3.1", "known_error": "In our tests on 28 metals, its plasma frequencies missed the measured ones by 13% in the median and were mostly too high, most of all in the magnets Fe and FeSn, at 1.7 and 2.6 times the measured."}, "notes": ["BoltzTraP2 interpolated the bands from 210 irreducible k-points. The sums over the Fermi surface are at 300 K, without spin–orbit coupling. The plasma frequency is Drude's, unscreened. All electrons are taken to have one mean free path λ, which isn't calculated. Correlations that make electrons heavier are left out.", "The remaining notes are on the crystal's structure and ground state.", "Sm is calculated as trivalent, with its 4f electrons held in the core, so their moment and levels are left out. Its PAW file is pslibrary's, regenerated with an added f projector that was set by agreement with VASP."], "values": {"plasma_frequency_eV": 4.44, "rms_fermi_velocity_1e5_m_per_s": 8.47, "resistivity_times_mean_free_path_1e-16_ohm_m2": 21.7, "lowest_plasma_frequency_eV": 4.13, "highest_plasma_frequency_eV": 4.58, "resistivity_times_mean_free_path_along_best_axis_1e-16_ohm_m2": 21.7, "resistivity_times_mean_free_path_along_worst_axis_1e-16_ohm_m2": 21.7}, "structure": {"cell": {"a": 4.188, "c": 10.688}, "sites": [["Sm", "2a", 0, 0, 0], ["Ag", "4d", 0, 0.5, 0.25], ["Si", "4e", 0, 0, 0.3923]], "relaxed_in": "r²SCAN", "starting_structure": "a measured one from the Crystallography Open Database"}, "ground_state": {"method": "r²SCAN", "program": "our DFT code", "energy_above_hull_meV_per_atom": 0, "magnetic_order_without_4f_moments": "none"}, "notes_on_the_results": {"notes": ["The plasma frequency is 4.58 eV in the ab plane and 4.13 along c, with a root mean square of 4.44. On their own k-mesh, these sums have 0.20 states per eV and atom at the Fermi level."]}, "run_times": {"this_property": ["Our DFT code, r²SCAN single point with band energies, 3 runs (5 atoms, 512 k-points): from 10 s (bands at 320 k-points) to 15 s (bands at 89 k-points) on 4 vCPUs (AMD EPYC), summing to 37 s.", "BoltzTraP2, band interpolation and Boltzmann transport, 2 runs (5 atoms, 3 bands): 5 s (89 irreducible k-points) and 5 s (210 irreducible k-points) on 4 vCPUs (AMD EPYC).", "Together these used 3.1 vCPU-minutes."]}}